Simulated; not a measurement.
{"formula": "K3La3CeSe8", "space_group": "R-3m", "property": "refractive index and optical absorption", "method": {"name": "r²SCAN+rVV10 by independent particles, moved to HSE06's gap, without excitons, local fields, phonons or spin–orbit coupling", "program": "dft", "known_error": "In our tests on 54 crystals with direct gaps over 1.2 eV, it missed the refractive index measured below the gap by 3% on average, while Abbe numbers were about a quarter too high, and absorption near the edge was often only half the measured."}, "notes": ["The onsets share the error of HSE06's gap. In our three tests on gaps that end in an empty f level, HSE06 without spin–orbit coupling lay 0 to 1.1 eV above the measured optical gap.", "The remaining notes are on the crystal's structure and ground state.", "r²SCAN leaves the 4f electron of trivalent Ce at the Fermi level, which can make an insulator a metal. A partly filled 4f shell has several states in r²SCAN, and a calculation can end in one that is up to 0.1 eV per atom above the lowest.", "The gap in r²SCAN+rVV10 is typically 20 to 30% too narrow, by our tests."], "caution": "Some of these results are doubtful; see the notes after them.", "values": {"refractive_index_at_long_wavelengths": 2.24, "electronic_permittivity": 5.01, "refractive_index_at_589_nm": 2.45, "refractive_index_at_589_nm_by_polarisation": {"across c": 2.56, "along c": 2.23}, "birefringence_at_long_wavelengths": 0.2, "birefringence_at_589_nm": 0.327, "abbe_number": null, "onset_of_direct_absorption_at_1_per_μm_eV": 2.41, "onset_above_band_gap_eV": 0.24, "onset_of_direct_absorption_at_10_per_μm_eV": 2.68, "direct_absorption_at_589_nm_per_μm": 0, "efficiency_of_an_ideal_solar_cell_0.5_μm_thick_by_direct_absorption_percent": 13.5}, "structure": {"cell": {"a": 8.747, "c": 22.723}, "sites": [["K", "9d", 0.5, 0, 0.5], ["La", "9e", 0.5, 0, 0], ["Ce", "3a", 0, 0, 0], ["Se", "6c", 0, 0, 0.2614], ["Se", "18h", 0.1594, 0.8406, 0.0686]], "relaxed_in": "r²SCAN+rVV10", "starting_structure": "a calculated one from the Alexandria database"}, "ground_state": {"method": "r²SCAN+rVV10", "program": "dft", "energy_above_hull_meV_per_atom": 47, "magnetic_order": "none"}, "notes_on_the_results": {"notes": ["Every transition is moved up by 0.95 eV, which makes the least direct gap 2.25 eV, as in HSE06. The band gap in HSE06 is 2.17 eV, and without phonons nothing is absorbed between the two.", "The transition across r²SCAN+rVV10's least direct gap, at Γ, is forbidden or nearly so: its Kane energy 2|p|²/m is under 0.01 eV. The first transition at that point whose mean Kane energy is 1 eV or more lies 1.68 eV higher.", "Some polarisation reaches 1 per μm at 2.41 eV, and at 2.50 eV all of them do, a spread of 0.09 eV. By axis, it is first reached at 2.41 eV across c and 2.50 eV along c.", "Up to 9 eV, the mean ε₂, smoothed by 0.1 eV, has peaks of 2.5 at 2.8 eV, 6.1 at 4.6 eV and 7.6 at 7.4 eV.", "The mean index rises by 0.3102 from 656 to 486 nm, for an Abbe number of 4.7, which doesn't count, since the crystal absorbs at or near those wavelengths.", "Sunlight (AM1.5G) offers 11.1 mA/cm² above the band gap of 2.17 eV, of which a film 500 nm thick on a mirror, with no reflection at its front, absorbs 7.9 by direct transitions. With only the radiative loss of a perfect absorber with that gap, a film's efficiency would be 13.5%.", "r²SCAN+rVV10 misplaces the f levels of La and Ce, so the transitions from or to them are unreliable.", "Spin–orbit coupling, which is left out, narrows the least direct gap by 0.20 eV, and may move the onsets by as much. The absorption at 589 nm could then be much stronger.", "The remaining notes are on the crystal's structure and ground state.", "Its Ce comes out tetravalent, with no moment, which is doubtful in a compound without N, O, F or Cl: in our tests Ce was trivalent in all 30 such compounds that had a gap and a measured structure, though most of their formulas ask for that. So the real crystal, if it exists, may have moments on Ce, and then a narrower gap or none, whatever the method's usual error."]}, "run_times": {"this_property": ["HSE06 single point with band energies (15 atoms, 3×3×3 k-mesh, bands at 6 k-points): 2.1 min on 16 vCPUs (AMD EPYC).", "r²SCAN+rVV10 single point with independent-particle optics (15 atoms, 50 k-points, 235 bands, k·p interpolation between the k-points): 2.1 min on 4 vCPUs (Intel Xeon).", "r²SCAN+rVV10 single point with independent-particle optics (15 atoms, 50 k-points, 1 k-point for the optics, 73 empty bands): 85 s on 4 vCPUs (Intel Xeon).", "Together these used 49 vCPU-minutes."]}}